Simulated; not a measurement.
{"material": "amorphous Ge₃₃As₈Te₅₉", "family": "infrared chalcogenide glasses", "design": {"base": "Te", "second": "As", "second_percent": 8, "third": "Ge", "third_percent": 33, "fourth": null, "fourth_percent": 0}, "nominal_atomic_percent": {"As": 8.0, "Ge": 33.0, "Te": 59.0}, "method": "One cell of this glass, which learned potentials quenched from the melt and DFT then relaxed. One cell's values scatter about the glass's. The melts were cooled under a load, which was chosen to bring six trial glasses near their measured densities. So fast a quench leaves more disorder than a real glass has, and the composition may really crystallise or unmix. VASP then calculated the cells in r²SCAN+rVV10 at one k-point, without spin. A cell counts as relaxed if no force is over 0.15 eV/Å. A learned potential proposes how the ions follow a strain or a field, and directions in which it slides are pinned. That can leave one cell's modulus a fifth too high. The moduli are Voigt's averages, an upper bound. Neighbours are counted within 0.4 Å of the sum of their covalent radii but not across four-membered rings, and their means are over the atoms. The mean bond length averages each kind of bond's median. The formation energy is from the elements' crystals and molecules, whose runs had their own cutoff and k-meshes, with no correction. The electrons' responses are plain r²SCAN's. The spectrum is of independent electrons on a finer mesh, with the empty bands raised by HSE06's shift. Tauc's line is fitted where α is 100,000 to 400,000 per cm. The index is at 1550 nm, from that spectrum alone. The index leaves out the defects' absorption, below the Tauc gap or under 0.25 eV in r²SCAN. A nearly gapless cell's index can be a fifth from the others'.", "check_against_measurements": {"summary": "Against measurements on chalcogenide films and glasses, this method's mean error, and its root-mean-square error in a change, were: density 3% low and 4% (32 cases, and 1 with no value); Young's modulus 14% low and 20% (32 cases); index 7% high and 11% (18 cases); dielectric constant κ 4% high and 24% (8 cases, and 2 with no value); Tauc gap 22% low and 29% (27 cases). Over amorphous materials of all sorts, they were 1% high and 2% for 50 bond lengths, and 1% high and 13% for 53 coordination numbers. Between like materials the Tauc gap did no better than predicting no change. There were too few cases to judge dielectric constant κ. No formation energy or thermal conductivity was compared.", "properties": {"density": {"bar": "met", "least_change_taken_as_resolved": "10%"}, "Young's modulus": {"bar": "missed, with an error in a change of 20%, against a bar of 13% and 44% for predicting no change", "least_change_taken_as_resolved": "22%"}, "refractive index": {"bar": "missed, with an error in a change of 11%, against a bar of 3.5% and 22% for predicting no change", "least_change_taken_as_resolved": "13%"}, "mean bond length": {"bar": "missed, with an error in a change of 2.7% among films, against a bar of 2% and 22% for predicting no change", "least_change_taken_as_resolved": "4%"}, "mean coordination number": {"bar": "missed, with an error in a change of 13% (15% among films), against a bar of 10% and 69% for predicting no change", "least_change_taken_as_resolved": "17%"}}, "failed": {"Tauc gap, between like materials": "an error in a change of 29%, against a bar of 9% and 24% for predicting no change"}}, "atoms_in_the_cell": {"As": 8, "Ge": 33, "Te": 59}, "density_g_per_cm3": 5.294, "youngs_modulus_gpa": 22.137, "mean_coordination": 2.78, "mean_bond_length_angstrom": 2.668, "formation_energy_ev_per_atom": 0.057, "static_dielectric_constant": 23.399, "refractive_index": 4.147, "tauc_gap_ev": 0.737, "bulk_modulus_gpa": 16.486, "shear_modulus_gpa": 8.673, "electronic_dielectric_constant": 14.566, "hse06_gap_between_levels_at_gamma_ev": 0.598, "failures": [], "structure_from_the_learned_potential": {"cubic_cell_side_angstrom": 14.814, "positions_angstrom": {"As": [[8.953, 1.152, 13.838], [14.591, 4.097, 13.281], [10.852, 1.002, 12.238], [11.38, 3.558, 1.553], [0.564, 14.188, 11.414], [14.502, 4.352, 3.645], [9.722, 3.928, 14.553], [11.047, 13.799, 5.291]], "Ge": [[12.794, 13.061, 1.811], [5.401, 4.94, 9.776], [5.728, 11.354, 11.534], [11.104, 0.698, 7.131], [10.926, 10.086, 1.547], [7.244, 2.213, 12.383], [10.783, 9.72, 13.715], [3.656, 2.918, 11.826], [10.902, 11.605, 6.487], [2.41, 10.783, 4.562], [2.26, 12.866, 12.594], [3.535, 7.686, 5.488], [12.967, 1.55, 4.018], [1.969, 5.461, 3.507], [4.18, 10.538, 7.871], [8.045, 13.248, 7.049], [10.584, 9.114, 3.899], [12.655, 8.162, 7.152], [6.771, 5.308, 14.644], [13.796, 11.104, 12.669], [0.751, 9.109, 7.034], [5.998, 13.644, 12.388], [2.09, 4.625, 7.445], [11.133, 9.421, 10.008], [0.741, 5.676, 0.108], [13.269, 2.801, 0.129], [9.039, 6.486, 2.122], [3.978, 8.163, 14.507], [12.906, 4.162, 7.84], [5.832, 1.944, 5.485], [4.225, 14.19, 3.782], [9.417, 3.631, 8.552], [0.342, 1.814, 8.601]], "Te": [[2.226, 12.878, 2.877], [13.506, 10.366, 1.8], [4.416, 10.603, 0.367], [10.797, 3.09, 6.062], [2.839, 7.755, 8.022], [0.762, 11.818, 14.434], [12.789, 0.406, 13.963], [13.874, 6.082, 6.189], [11.453, 12.18, 12.965], [4.596, 1.811, 3.038], [6.135, 0.679, 10.608], [4.983, 9.892, 5.167], [4.122, 5.158, 5.009], [6.847, 10.175, 13.643], [12.815, 10.036, 5.272], [8.938, 0.486, 8.586], [7.707, 4.42, 11.056], [10.122, 7.871, 7.895], [6.39, 12.808, 3.422], [3.948, 0.082, 6.302], [14.686, 11.83, 10.323], [7.409, 8.502, 2.085], [5.41, 2.948, 14.104], [2.857, 4.574, 1.189], [11.169, 5.709, 9.419], [10.789, 1.185, 2.389], [0.869, 2.38, 6.143], [1.589, 2.229, 13.41], [8.088, 13.474, 13.916], [8.834, 10.288, 5.555], [3.216, 10.959, 11.031], [3.996, 14.254, 13.944], [13.749, 6.208, 1.916], [2.16, 0.168, 9.539], [10.297, 6.49, 14.618], [11.115, 3.596, 12.181], [1.439, 7.995, 13.969], [9.041, 8.985, 11.829], [7.805, 4.204, 2.194], [5.47, 7.567, 12.443], [0.134, 2.113, 2.106], [6.51, 6.819, 8.322], [4.252, 3.125, 8.374], [7.836, 4.908, 6.814], [1.597, 8.094, 3.743], [7.012, 10.742, 9.414], [10.715, 6.514, 4.116], [5.49, 13.081, 7.936], [1.699, 11.709, 7.0], [10.157, 12.488, 2.142], [5.054, 6.669, 1.608], [14.029, 8.757, 9.272], [7.717, 14.792, 4.81], [3.486, 5.726, 11.421], [10.903, 11.892, 9.03], [0.471, 4.134, 9.753], [13.549, 13.672, 4.505], [13.063, 8.593, 12.963], [12.85, 0.667, 9.098]]}}, "structure_relaxed_by_dft": {"cubic_cell_side_angstrom": 14.889, "positions_angstrom": {"As": [[8.96, 1.276, 13.817], [14.652, 3.954, 13.333], [10.872, 1.112, 12.247], [11.445, 3.588, 1.603], [0.589, 14.33, 11.559], [14.545, 4.353, 3.565], [9.719, 3.972, 14.744], [11.099, 13.91, 5.277]], "Ge": [[12.997, 13.148, 1.902], [5.463, 4.977, 9.873], [5.801, 11.441, 11.679], [11.106, 0.719, 7.159], [11.021, 10.189, 1.566], [7.147, 2.293, 12.433], [10.884, 9.754, 13.783], [2.884, 2.694, 11.055], [10.923, 11.722, 6.508], [2.283, 10.804, 4.657], [2.325, 12.98, 12.67], [3.447, 7.739, 5.512], [13.091, 1.624, 4.114], [1.921, 5.495, 3.437], [4.226, 10.602, 7.951], [8.106, 13.261, 7.007], [10.691, 9.178, 3.919], [12.724, 8.251, 7.236], [6.907, 5.196, 14.784], [13.895, 11.165, 12.682], [0.793, 9.242, 7.076], [6.042, 13.754, 12.495], [2.304, 4.583, 7.462], [11.246, 9.556, 10.132], [0.806, 5.616, 14.879], [13.284, 2.741, 0.154], [9.079, 6.517, 2.239], [4.046, 8.126, 14.562], [12.862, 4.226, 7.886], [5.815, 1.867, 5.472], [4.174, 14.172, 3.753], [9.424, 3.675, 8.706], [0.292, 1.841, 8.498]], "Te": [[2.181, 12.804, 2.862], [13.588, 10.427, 1.711], [4.475, 10.572, 0.409], [10.964, 3.164, 6.174], [2.81, 7.792, 8.065], [0.761, 11.91, 14.467], [12.717, 0.369, 14.039], [13.901, 6.128, 6.288], [11.519, 12.193, 12.944], [4.538, 1.739, 3.072], [6.067, 0.706, 10.696], [4.874, 9.988, 5.17], [4.02, 5.176, 5.031], [6.896, 10.228, 13.798], [12.871, 10.135, 5.316], [8.857, 0.539, 8.482], [7.791, 4.473, 11.108], [10.207, 7.957, 7.985], [6.381, 12.853, 3.284], [3.97, 14.861, 6.306], [14.788, 11.993, 10.375], [7.37, 8.447, 2.318], [5.491, 2.951, 14.292], [2.881, 4.502, 1.171], [11.206, 5.782, 9.501], [10.871, 1.23, 2.583], [1.084, 2.435, 6.114], [1.634, 2.168, 13.487], [8.169, 13.679, 14.0], [8.895, 10.323, 5.548], [3.298, 11.0, 11.188], [4.05, 14.321, 14.089], [13.888, 6.194, 1.811], [2.165, 0.269, 9.607], [10.275, 6.553, 14.76], [11.191, 3.706, 12.356], [1.496, 8.008, 14.066], [9.126, 9.102, 11.878], [7.908, 4.202, 2.308], [5.554, 7.65, 12.469], [0.131, 2.099, 2.097], [6.556, 6.844, 8.395], [4.507, 3.101, 8.328], [7.934, 4.972, 6.899], [1.454, 8.119, 3.78], [7.059, 10.803, 9.529], [10.857, 6.596, 4.141], [5.555, 13.088, 7.983], [1.739, 11.835, 7.109], [10.331, 12.618, 2.156], [5.07, 6.583, 1.596], [14.153, 8.879, 9.322], [7.699, 14.778, 4.767], [3.575, 5.824, 11.465], [10.966, 12.025, 9.053], [0.686, 4.008, 9.915], [13.632, 13.831, 4.665], [13.158, 8.629, 12.942], [12.967, 0.578, 9.045]]}}, "run_times": ["melt and quench on a learned NEP in LAMMPS, and an anneal on PET-MAD-S 1.6, 6 runs (100 atoms): 670 to 1,300 s each on 4 vCPUs (AMD EPYC, Intel Xeon).", "r²SCAN+rVV10 relaxation in VASP, 6 runs (100 atoms): 627 to 1,464 s each on 16 vCPUs (AMD EPYC, Intel Xeon).", "r²SCAN response to a field in VASP, with no result: 92 s on 16 vCPUs (Intel Xeon).", "r²SCAN+rVV10 elastic constants in VASP, 6 runs (100 atoms): 783 to 1,809 s each on 16 vCPUs (AMD EPYC, Intel Xeon).", "HSE06 levels in VASP, 4 runs (100 atoms): 204 to 262 s each on 16 vCPUs (AMD EPYC, Intel Xeon).", "r²SCAN optical spectrum in VASP, 4 runs (100 atoms): 505 to 1,579 s each on 16 vCPUs (AMD EPYC, Intel Xeon).", "r²SCAN response to a field in VASP, 3 runs (100 atoms): 3,239 to 7,159 s each on 16 vCPUs (AMD EPYC).", "r²SCAN+rVV10 force constants in VASP, 3 runs (100 atoms): 536 to 663 s each on 16 vCPUs (AMD EPYC, Intel Xeon)."]}